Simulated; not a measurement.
{"formula": "CsCeCuS3", "space_group": "Cmcm", "property": "orbital make-up of the electronic states", "method": {"name": "r²SCAN+rVV10, with Löwdin's projections of the states", "program": "our DFT code", "known_error": "In our tests on 61 crystals, our DFT code and VASP agreed within 0.05 eV on a centre and 1 point on a share nine times in ten, but another choice of orbitals often changes a share by 10 to 60% of itself, and typically moves a centre by 0.1 eV, or by 0.3 for an early metal's d and 0.7 for a metal's p."}, "notes": ["Our DFT code projects the states on free atoms' orbitals, made orthogonal by Löwdin's method, and our own script averages over energy, so counts and shares are approximate.", "A shell's centre is the mean energy of the middle 80% of its filled states, over all its element's atoms, and its marks are the means around their 10% and 90% points. Its count includes its share of the bonds, so a formally empty shell has one too.", "Energies are from the valence-band top, and states are counted down to −12 eV, or −17 for Cs 5p, Ce 5d and S 3p. A shell may have gaps between its marks, so its centre is a mean and needn't be a level. Weight in a distant band can pull a mark far out, and the centre too.", "The shares of the highest filled and the lowest empty state are means over any states that are degenerate with them. Those within 0.3 eV can differ, since a flatter band nearby can outweigh that state.", "The rest of the states lies in shells that aren't named, such as most elements' outer s, or in no orbital, as between the atoms. Most metals' empty p shells aren't projected on, so their neighbours' counts and shares take in part of that weight.", "The empty d shell of Cs isn't projected on, so the other atoms' shares take in part of that weight.", "The d shell of Ce is wide enough to take in part of the neighbours' states, so its weight in the filled states can be too high.", "These states are calculated without spin–orbit coupling, which would split Ce 4f and Cs 5p.", "The remaining notes are on the crystal's structure and ground state.", "r²SCAN leaves the 4f electron of trivalent Ce at the Fermi level, which can make an insulator a metal. A partly filled 4f shell has several states in r²SCAN, and a calculation can end in one that is up to 0.1 eV per atom above the lowest.", "r²SCAN+rVV10 puts Cu's and Ag's filled d levels too high, so such a compound's gap is typically 0.6 to 1.1 eV too narrow, and can close."], "caution": "The crystal's structure or ground state is in some doubt; see the notes after the results.", "values": {"filled_shells": {"Cs 5p": {"electrons_per_atom": 6.0, "centre_eV": -7.97, "lower_mark_eV": -8.4, "upper_mark_eV": -7.6}, "Ce 5d": {"electrons_per_atom": 2.2, "centre_eV": null, "lower_mark_eV": null, "upper_mark_eV": -1.0}, "Ce 4f": {"electrons_per_atom": 1.0, "centre_eV": -0.96, "lower_mark_eV": -2.7, "upper_mark_eV": -0.3}, "Cu 3d": {"electrons_per_atom": 9.7, "centre_eV": -1.81, "lower_mark_eV": -3.2, "upper_mark_eV": -0.4}, "S 3p": {"electrons_per_atom": 4.7, "centre_eV": -2.36, "lower_mark_eV": -3.8, "upper_mark_eV": -0.6}}, "shares_within_0.3_eV_of_the_valence_band_top_percent": {"S 3p": 43, "Cu 3d": 41, "Ce 4f": 12, "Ce 5d": 2, "the rest": 3}, "shares_within_0.3_eV_of_the_conduction_band_bottom_percent": {"Ce 4f": 97, "S 3p": 1, "Ce 5d": 1, "the rest": 1}, "shares_of_the_highest_filled_state_percent": {"S 3p": 55, "Cu 3d": 38, "Ce 5d": 4, "the rest": 3}, "shares_of_the_lowest_empty_state_percent": {"Ce 4f": 97, "Cu 3d": 1, "the rest": 2}}, "structure": {"cell": {"a": 4.023, "b": 15.088, "c": 10.41}, "sites": [["Cs", "4c", 0, 0.2606, 0.25], ["Ce", "4a", 0, 0, 0], ["Cu", "4c", 0, 0.5351, 0.25], ["S", "4c", 0, 0.9488, 0.25], ["S", "8f", 0, 0.3852, 0.5625]], "relaxed_in": "r²SCAN+rVV10", "starting_structure": "a calculated one from the Materials Project"}, "ground_state": {"method": "r²SCAN+rVV10", "program": "our DFT code", "energy_above_hull_meV_per_atom": 0, "magnetic_order": "none"}, "notes_on_the_results": {"notes": ["Part of Ce 5d lies far down, among the s bands, which pull its lower mark down to −12.1 eV, and can pull its centre too, which comes out at −3.84 eV, so neither is given as a value.", "The highest energy at which Cs 5p holds most of the states is −7.55 eV, and the next band begins 2.50 eV above that.", "The remaining notes are on the crystal's structure and ground state.", "Its Ce comes out tetravalent, with no moment, which is doubtful in a compound without N, O, F or Cl: in our tests Ce was trivalent in all 30 such compounds that had a gap and a measured structure, though most of their formulas ask for that. So the real crystal, if it exists, may have moments on Ce, and then a narrower gap or none, whatever the method's usual error."]}, "run_times": {"this_property": ["Our DFT code, r²SCAN+rVV10 single point with density of states (12 atoms, 192 k-points, 1,176-point k-mesh for the density of states): 59 s on 16 vCPUs (AMD EPYC)."]}}